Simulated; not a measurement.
{"formula": "CaCrO3", "space_group": "Pnma", "property": "surface energy and band edges", "of": {"face": "(1 0 0)", "termination": "2 O, with Ca at 0.90 Å beneath it as cut"}, "method": {"name": "r²SCAN+U (U = 1 eV on Cr) on a slab", "program": "dft"}, "notes": ["The cut breaks 15.4 Ca–O (2.43 to 2.54 Å) and 10.3 Cr–O (1.97 Å) bonds per nm², besides 5.1 Ca–O (3.00 Å) contacts, for the two new faces together.", "In the slab, the orbitals that have a U started from the crystal's own filling. The free atoms were slightly shaken. The outer ions' other fillings weren't searched, and one may lie lower.", "The slab is bare and stoichiometric. A learned potential (PET-OMat) chose its cut and starting positions, from which r²SCAN+U relaxed it.", "The remaining notes are on the crystal's structure and ground state.", "r²SCAN+U can choose the wrong magnetic order, or give one to a crystal that really has none."], "caution": "Some of these results are doubtful; see the notes after them.", "values": {"surface_energy_J_per_m2": null, "ionisation_energy_eV": null, "electron_affinity_eV": null}, "structure": {"cell": {"a": 5.376, "b": 7.401, "c": 5.272}, "sites": [["Ca", "4c", 0.0398, 0.25, 0.4931], ["Cr", "4a", 0, 0, 0], ["O", "4c", 0.4861, 0.25, 0.5682], ["O", "8d", 0.2065, 0.536, 0.7178]], "relaxed_in": "r²SCAN+U (U = 1 eV on Cr)", "starting_structure": "a calculated one from the Materials Project", "slab": {"atoms": 40, "thickness_A": 10.8, "surface_cell": {"a": 5.27, "b": 7.4, "gamma": 90.0}}}, "ground_state": {"method": "r²SCAN+U", "program": "dft", "energy_above_hull_meV_per_atom": 46, "magnetic_order": "antiferromagnetic"}, "notes_on_the_results": {"notes": ["The slab, or the cell that it's set against, may not have kept the crystal's state of spins and orbitals. So its figures are unreliable, and none is given as a value.", "The remaining notes are on the crystal's structure and ground state.", "In our tests on oxides of tetravalent or pentavalent Cr, so narrow a gap in r²SCAN with a U was typically a quarter of HSE06's. So it may be several times too narrow, though the only one that we could set against measurement was too wide."], "on_the_method": {"known_error": "None applies, since it gives no value."}}, "run_times": {"this_property": ["The learned potential PET-OMat, first guess at the structure, which DFT may not use (20 atoms): 8 s on 4 vCPUs (Intel Xeon).", "The learned potential PET-OMat, screening and relaxations of candidate slabs, 4 runs: from 1.8 min (at most 96 atoms, 1 face) to 7.2 min (at most 200 atoms, 2 faces) on 16 vCPUs (Intel Xeon), summing to 16 min.", "r²SCAN+U relaxation in a fixed cell, 7 runs (spin-polarised): from 77 s (20 atoms, 168 k-points, 6 steps) to 7.7 min (60 atoms, 15 k-points, cell with vacuum, 9 steps) on 16 vCPUs, summing to 26 min.", "r²SCAN+U single point, 10 runs (spin-polarised): from 13 s (20 atoms, 180 k-points) to 4.5 min (60 atoms, 36 k-points, cell with vacuum) on 16 vCPUs (AMD EPYC), summing to 16 min.", "r²SCAN+U single point (60 atoms, 121 k-points, spin-polarised, cell with vacuum): 8.7 min on 32 vCPUs (AMD EPYC).", "r²SCAN+U single point with band energies, 2 runs (spin-polarised): 16 s (20 atoms, 96 k-points, bands at 1 k-point) and 4.5 min (60 atoms, 36 k-points, bands at 38 k-points, cell with vacuum) on 16 vCPUs (AMD EPYC).", "r²SCAN+U single point with band energies (20 atoms, 32 k-points, bands at 1 k-point, spin-polarised): 20 s on 4 vCPUs (AMD EPYC).", "HSE06 single point with band energies (20 atoms, 32 k-points, bands at 2 k-points, spin-polarised): 78 s on 16 vCPUs (AMD EPYC).", "HSE06 single point (40 atoms, 12 k-points, spin-polarised, cell with vacuum): 1.9 h on 16 vCPUs (AMD EPYC).", "Together these used 53 vCPU-hours.", "These runs were for 3 cuts of its faces together."]}}